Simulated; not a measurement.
{"material": "amorphous Si₆₃Al₂₈B₉ oxynitride with 37% N", "nominal_atomic_percent": {"Al": 11.06, "B": 3.55, "N": 22.38, "O": 38.12, "Si": 24.88}, "how_its_cells_were_made": "The learned potential PET-MAD-S 1.6 cooled 6 melts of about 99 atoms (starting temperature 3900 to 4300 K) at 110 to 120 K/ps, with its pressure corrected to DFT's, to 45% of their starting temperature, and then to 300 K in a few ps. VASP, in r²SCAN+rVV10 without spin, then relaxed each glass's atoms and volume at 0 K. Springs kept the hot anions from pairing. So fast a quench leaves more disorder than a real glass has, and the composition may really crystallise or unmix.", "cell": "Number 5 of 6. One cell's values scatter about the glass's.", "atoms_in_the_cell": {"Al": 11, "B": 3, "N": 22, "O": 38, "Si": 25}, "structure": {"method": "A learned potential's quench, last relaxed in r²SCAN+rVV10 by our DFT code.", "cubic_cell_side_angstrom": 10.576, "positions_angstrom": {"Al": [[1.16, 1.05, 9.99], [5.65, 0.07, 5.03], [9.25, 7.96, 0.1], [10.18, 6.52, 4.83], [0.34, 4.34, 9.79], [5.0, 3.93, 5.04], [8.19, 7.78, 6.2], [2.11, 7.88, 1.02], [3.07, 3.29, 0.19], [4.57, 2.28, 7.08], [9.36, 3.61, 3.25]], "B": [[4.03, 4.48, 7.8], [8.45, 3.42, 0.13], [1.98, 3.9, 2.99]], "N": [[6.75, 7.0, 6.92], [1.12, 7.51, 8.16], [2.1, 10.11, 9.34], [8.77, 7.11, 9.04], [0.23, 1.24, 1.04], [3.76, 7.32, 3.7], [9.1, 7.22, 1.8], [3.14, 9.25, 1.83], [2.9, 3.62, 1.98], [1.44, 6.63, 2.15], [4.85, 3.59, 8.5], [3.66, 7.57, 0.0], [8.74, 3.34, 1.49], [5.68, 8.05, 8.85], [7.59, 0.92, 1.69], [9.58, 1.47, 3.26], [6.09, 5.77, 9.71], [7.31, 3.26, 9.81], [3.63, 3.86, 6.47], [2.26, 4.78, 4.13], [7.96, 9.46, 2.96], [7.28, 1.01, 4.84]], "O": [[2.75, 9.57, 4.63], [1.89, 0.83, 6.32], [8.26, 2.95, 7.08], [2.88, 1.63, 10.28], [5.69, 9.46, 6.3], [6.01, 2.9, 6.07], [9.96, 0.97, 6.57], [9.62, 6.66, 6.52], [9.97, 5.35, 3.43], [4.19, 1.19, 5.36], [8.29, 9.39, 0.15], [2.02, 4.18, 9.81], [4.66, 10.3, 10.27], [4.9, 3.59, 0.55], [5.39, 5.56, 4.86], [5.02, 5.49, 2.21], [9.53, 3.06, 9.74], [3.69, 5.81, 8.33], [3.74, 7.83, 6.94], [5.95, 8.95, 1.23], [10.23, 9.79, 8.65], [10.44, 5.03, 8.31], [1.92, 1.16, 3.65], [0.54, 8.3, 0.02], [1.86, 5.71, 6.56], [1.15, 7.23, 4.68], [8.26, 3.59, 4.6], [10.37, 5.27, 0.57], [8.52, 9.38, 6.72], [0.94, 3.22, 6.08], [0.71, 3.24, 2.96], [5.1, 9.83, 3.62], [0.81, 1.96, 8.5], [6.61, 7.19, 3.23], [4.21, 0.91, 8.02], [8.77, 7.52, 4.52], [5.1, 3.18, 3.46], [8.3, 0.89, 8.58]], "Si": [[0.97, 8.94, 9.09], [4.73, 6.83, 9.55], [5.84, 4.08, 9.78], [0.66, 1.56, 2.72], [4.55, 3.96, 2.19], [9.21, 10.5, 7.59], [5.41, 8.14, 7.14], [8.09, 7.8, 3.05], [5.23, 6.44, 3.54], [2.54, 6.85, 7.45], [7.33, 9.83, 1.35], [8.09, 0.51, 3.43], [10.39, 6.12, 1.93], [4.42, 9.04, 0.69], [7.06, 6.92, 8.65], [3.71, 9.03, 3.41], [10.12, 6.56, 8.08], [2.7, 0.55, 4.98], [7.57, 2.55, 5.6], [2.21, 6.53, 3.68], [0.75, 1.8, 6.91], [8.31, 2.51, 8.62], [9.12, 1.64, 1.52], [3.54, 0.39, 9.36], [2.11, 4.32, 5.79]]}}, "density": {"method": "The volume that VASP's r²SCAN+rVV10 gave after the learned potential's quench.", "known_error": "It was 4% from the measured density (root mean square) in 45 oxide glasses and dense films.", "g_per_cm3": 2.73}, "thermal_conductivity": {"method": "Calculated by the harmonic theory of Allen and Feldman, in r²SCAN+rVV10 without spin, by our plane-wave PAW DFT code. That relaxed the cell's atoms again at its volume, to 0.003 eV/Å, and found its force constants by perturbation theory, at 500 eV and Γ. They were interpolated to 4×4×4 wavevectors, with the long-ranged forces of the Born charges. A mode's diffusivity sums its couplings to the others by the heat flux, and we gave that sum's delta function a Gaussian's standard deviation of 1.7 meV, which is four spacings of the lower half of the modes. The modes have Bose–Einstein statistics, and the structure is frozen at every temperature. Anharmonicity, the long free paths of sound waves, any electrons' heat and a film's interfaces are left out.", "known_error": "It usually reads low, and it failed its check on films. For about 55 bulk oxide glasses at room temperature, it gave a median 0.8 of the measured value, and 0.65 to 1.1 for eight in ten. About a quarter of those were measured as diffusivities, which we multiplied by our own heat capacities. For 19 oxide and nitride films the median was 0.8 too, but that range was 0.5 to 1.6, and it predicted the changes between one laboratory's films no better than assuming none. In–Zn and In–Ga–Zn oxides read 0.45 to 0.75, and no oxide of Hf or Zr could be checked. Other temperatures are nearly unchecked, and the cold values can be much lower still, as Si₃N₄'s was at 100 K.", "cautions": ["Some of these results are doubtful; see the notes after them."], "at_300_k_w_per_m_k": 1.1, "along_x_y_and_z_at_300_k_w_per_m_k": [1.15, 0.992, 1.17], "by_temperature_w_per_m_k": {"100 K": 0.462, "150 K": 0.699, "200 K": 0.876, "250 K": 1.01, "300 K": 1.1, "400 K": 1.24, "500 K": 1.32, "600 K": 1.37}, "notes_on_the_results": {"cautions": ["In this cell, halving or doubling the Gaussian changes the value at 100 K by 11%."]}}, "dielectric_response": {"method": "Perturbation theory in r²SCAN+rVV10 by our DFT code, on a shifted 2×2×2 mesh, with the ions' part from the harmonic modes at Γ. One soft mode can dominate that part in a cell.", "known_error": "These weren't themselves checked against measurements. In 356 oxide cells both constants were a median 2% above those of a method in VASP, whose static constant erred by about 25% against measured oxides. That one was 1.6 to 1.8 times too high for five of nine films with much La or Zr, and only 0.4 to 0.6 of the four highest measured constants, those of Nb₂O₅, SrTa₂O₆, LaLuO₃ and a bismuth borate.", "electronic_dielectric_constant": 2.98, "static_dielectric_constant": 6.24, "mean_born_charges_e": {"Al": 2.79, "B": 2.04, "N": -2.1, "O": -1.83, "Si": 3.16}}, "run_times": ["r²SCAN+rVV10 relaxation, perturbation theory with a field and Allen–Feldman sums in our DFT code (99 atoms): 354 s on 16 vCPUs (AMD EPYC)."]}